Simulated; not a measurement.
{"series": "a proton's hop in amorphous InGaZnO₄, towards the channel's middle, in a stack of amorphous SiO₂ on amorphous InGaZnO₄, by its depth at interface 1, amorphous InGaZnO₄ under amorphous SiO₂", "what_changes": "its depth, and with it the local bonds and strain, which differ from site to site", "about": "These values are gathered from the members' own records, and the series may have further members that aren't given here. A pair of members is compared in the methods that have both. The methods disagree on it if two put it in opposite orders, each by more than any stated margin, and it's otherwise too close to tell if one is within that margin. Signs are counted likewise. A percentage is null where the mean size is within the margin. Agreement between methods doesn't show that they're right.", "quantities": [{"quantity": "the barrier from the start, in eV", "methods_and_checks": ["Plane-wave PAW DFT, with waves that fade out about a cutoff of 510 eV and end at 561, the one k-point (¼, ¼, ¼) and 0.01 eV of Gaussian smearing. A learned potential proposed each route, and r²SCAN and HSE06 each relaxed its ends and its elastic band, unless a member's note says otherwise. The other hybrids are single points on HSE06's path, and the other functionals on r²SCAN's. Each member has its own lowest route, so the partner atoms can differ, as well as what the series changes. A route has a start and an end. Each is this route's own local minimum, with the reactants or the products side by side, and their lowest form can lie well under it. Against 10 measured activation energies of H₂'s reaction with dangling bonds and of the H's loss, with zero-point terms, HSE06 was 0.35 eV off on average (16% of their size). That missed our marks, but beat predicting no change between like cases. The others' mean misses were: HISS 0.36 eV (17%), r²SCAN 0.39 eV (18%). At the Si and Ge of a channel, its barriers counted from H₂ in the gas were on average 0.33 eV too low (21%), and its energies to free an H atom 0.48 eV too high (18%). Some of the measured barriers count from H₂ dissolved in the oxide, which could move that first error by 0.1 eV (6%) either way. Those are all in Si, SiGe, SiC or SiO₂, and no other material's, passivant's or step's energy was checked."], "members": [{"member": "at a depth of 1.3 Å (O123, which was bonded to two In and one Ga)", "note": "In HSE06 and r²SCAN an atom over 5 Å away moves by over 0.4 Å between the ends, so the energies may include a change in the stack itself.", "HSE06": 0.8, "HISS": 0.85, "r²SCAN": 0.86}, {"member": "at a depth of 2.2 Å (O130, which was bonded to one Ga, one In and one Zn)", "note": "In r²SCAN another route's end, with the products placed otherwise, lies 0.55 eV under this one's, so the barrier from there is that much higher.", "HSE06": 0.52, "HISS": 0.67, "r²SCAN": 0.41}, {"member": "at a depth of 3.3 Å (O178, which was bonded to two Zn, one Ga and one In)", "note": "In HSE06 an atom over 5 Å away moves by over 0.4 Å between the ends, so the energies may include a change in the stack itself. In r²SCAN another route's end, with the products placed otherwise, lies 0.15 eV under this one's, so the barrier from there is that much higher. The two paths differ in whether Ga13–O100, In22–O220, In28–O212 and In28–O223 change, so some of the functionals' spread may come from that.", "HSE06": 0.34, "HISS": 0.28, "r²SCAN": 0.42}, {"member": "at a depth of 4.2 Å (O128, which was bonded to two In and one Ga)", "note": "In r²SCAN another route's start, with the reactants placed otherwise, lies 0.44 eV under this one's, so the barrier from there is that much higher. The two paths differ in whether Zn44–O89 changes, so some of the functionals' spread may come from that.", "HSE06": 0.34, "HISS": 0.4, "r²SCAN": 0.31}, {"member": "at a depth of 6.4 Å (O231, which was bonded to one Ga, one In and one Zn)", "note": "In HSE06 and r²SCAN the start lies under 0.03 eV below the top, and so is hardly a minimum.", "HSE06": 0.02, "HISS": 0.03, "r²SCAN": 0.02}], "agreement": {"margin": 0.05, "all methods": {"on_each_member's_sign": {"agree": 4, "disagree": 0, "too_close_to_tell": 1}, "on_each_pair's_order": {"agree": 8, "disagree": 1, "too_close_to_tell": 1}}, "HISS against HSE06": {"on_each_member's_sign": {"agree": 4, "disagree": 0, "too_close_to_tell": 1}, "on_each_pair's_order": {"agree": 9, "disagree": 0, "too_close_to_tell": 1}, "mean_difference": 0.042, "mean_absolute_difference_as_percent_of_the_mean_size": 16.3, "mean_absolute_difference_in_changes_between_members_as_percent_of_their_mean_size": 27.0}, "r²SCAN against HSE06": {"on_each_member's_sign": {"agree": 4, "disagree": 0, "too_close_to_tell": 1}, "on_each_pair's_order": {"agree": 8, "disagree": 0, "too_close_to_tell": 2}, "mean_difference": 0.0, "mean_absolute_difference_as_percent_of_the_mean_size": 13.9, "mean_absolute_difference_in_changes_between_members_as_percent_of_their_mean_size": 27.0}}}, {"quantity": "the reverse barrier, in eV", "methods_and_checks": ["Plane-wave PAW DFT, with waves that fade out about a cutoff of 510 eV and end at 561, the one k-point (¼, ¼, ¼) and 0.01 eV of Gaussian smearing. A learned potential proposed each route, and r²SCAN and HSE06 each relaxed its ends and its elastic band, unless a member's note says otherwise. The other hybrids are single points on HSE06's path, and the other functionals on r²SCAN's. Each member has its own lowest route, so the partner atoms can differ, as well as what the series changes. A route has a start and an end. Each is this route's own local minimum, with the reactants or the products side by side, and their lowest form can lie well under it. Against 10 measured activation energies of H₂'s reaction with dangling bonds and of the H's loss, with zero-point terms, HSE06 was 0.35 eV off on average (16% of their size). That missed our marks, but beat predicting no change between like cases. The others' mean misses were: HISS 0.36 eV (17%), r²SCAN 0.39 eV (18%). At the Si and Ge of a channel, its barriers counted from H₂ in the gas were on average 0.33 eV too low (21%), and its energies to free an H atom 0.48 eV too high (18%). Some of the measured barriers count from H₂ dissolved in the oxide, which could move that first error by 0.1 eV (6%) either way. Those are all in Si, SiGe, SiC or SiO₂, and no other material's, passivant's or step's energy was checked."], "members": [{"member": "at a depth of 1.3 Å (O123, which was bonded to two In and one Ga)", "note": "In HSE06 and r²SCAN an atom over 5 Å away moves by over 0.4 Å between the ends, so the energies may include a change in the stack itself.", "HSE06": 0.59, "HISS": 0.73, "r²SCAN": 0.53}, {"member": "at a depth of 2.2 Å (O130, which was bonded to one Ga, one In and one Zn)", "note": "In r²SCAN another route's end, with the products placed otherwise, lies 0.55 eV under this one's, so the barrier from there is that much higher.", "HSE06": 0.4, "HISS": 0.51, "r²SCAN": 0.34}, {"member": "at a depth of 3.3 Å (O178, which was bonded to two Zn, one Ga and one In)", "note": "In HSE06 an atom over 5 Å away moves by over 0.4 Å between the ends, so the energies may include a change in the stack itself. In r²SCAN another route's end, with the products placed otherwise, lies 0.15 eV under this one's, so the barrier from there is that much higher. The two paths differ in whether Ga13–O100, In22–O220, In28–O212 and In28–O223 change, so some of the functionals' spread may come from that.", "HSE06": 0.46, "HISS": 0.57, "r²SCAN": 0.4}, {"member": "at a depth of 4.2 Å (O128, which was bonded to two In and one Ga)", "note": "In r²SCAN another route's start, with the reactants placed otherwise, lies 0.44 eV under this one's, so the barrier from there is that much higher. The two paths differ in whether Zn44–O89 changes, so some of the functionals' spread may come from that.", "HSE06": 0.35, "HISS": 0.44, "r²SCAN": 0.31}, {"member": "at a depth of 6.4 Å (O231, which was bonded to one Ga, one In and one Zn)", "note": "In HSE06 and r²SCAN the start lies under 0.03 eV below the top, and so is hardly a minimum.", "HSE06": 0.31, "HISS": 0.38, "r²SCAN": 0.3}], "agreement": {"margin": 0.05, "all methods": {"on_each_member's_sign": {"agree": 5, "disagree": 0}, "on_each_pair's_order": {"agree": 7, "disagree": 0, "too_close_to_tell": 3}}, "HISS against HSE06": {"on_each_member's_sign": {"agree": 5, "disagree": 0}, "on_each_pair's_order": {"agree": 8, "disagree": 0, "too_close_to_tell": 2}, "mean_difference": 0.104, "mean_absolute_difference_as_percent_of_the_mean_size": 24.6, "mean_absolute_difference_in_changes_between_members_as_percent_of_their_mean_size": 23.9}, "r²SCAN against HSE06": {"on_each_member's_sign": {"agree": 5, "disagree": 0}, "on_each_pair's_order": {"agree": 7, "disagree": 0, "too_close_to_tell": 3}, "mean_difference": -0.046, "mean_absolute_difference_as_percent_of_the_mean_size": 10.9, "mean_absolute_difference_in_changes_between_members_as_percent_of_their_mean_size": 17.9}}}, {"quantity": "the reaction energy, in eV", "methods_and_checks": ["Plane-wave PAW DFT, with waves that fade out about a cutoff of 510 eV and end at 561, the one k-point (¼, ¼, ¼) and 0.01 eV of Gaussian smearing. A learned potential proposed each route, and r²SCAN and HSE06 each relaxed its ends and its elastic band, unless a member's note says otherwise. The other hybrids are single points on HSE06's path, and the other functionals on r²SCAN's. Each member has its own lowest route, so the partner atoms can differ, as well as what the series changes. A route has a start and an end. Each is this route's own local minimum, with the reactants or the products side by side, and their lowest form can lie well under it. Against 10 measured activation energies of H₂'s reaction with dangling bonds and of the H's loss, with zero-point terms, HSE06 was 0.35 eV off on average (16% of their size). That missed our marks, but beat predicting no change between like cases. The others' mean misses were: HISS 0.36 eV (17%), r²SCAN 0.39 eV (18%). At the Si and Ge of a channel, its barriers counted from H₂ in the gas were on average 0.33 eV too low (21%), and its energies to free an H atom 0.48 eV too high (18%). Some of the measured barriers count from H₂ dissolved in the oxide, which could move that first error by 0.1 eV (6%) either way. Those are all in Si, SiGe, SiC or SiO₂, and no other material's, passivant's or step's energy was checked."], "members": [{"member": "at a depth of 1.3 Å (O123, which was bonded to two In and one Ga)", "note": "In HSE06 and r²SCAN an atom over 5 Å away moves by over 0.4 Å between the ends, so the energies may include a change in the stack itself.", "HSE06": 0.2}, {"member": "at a depth of 2.2 Å (O130, which was bonded to one Ga, one In and one Zn)", "note": "In r²SCAN another route's end, with the products placed otherwise, lies 0.55 eV under this one's, so the barrier from there is that much higher.", "HISS": 0.16, "r²SCAN": 0.07}, {"member": "at a depth of 3.3 Å (O178, which was bonded to two Zn, one Ga and one In)", "note": "In HSE06 an atom over 5 Å away moves by over 0.4 Å between the ends, so the energies may include a change in the stack itself. In r²SCAN another route's end, with the products placed otherwise, lies 0.15 eV under this one's, so the barrier from there is that much higher. The two paths differ in whether Ga13–O100, In22–O220, In28–O212 and In28–O223 change, so some of the functionals' spread may come from that.", "HISS": -0.29, "r²SCAN": 0.02}, {"member": "at a depth of 4.2 Å (O128, which was bonded to two In and one Ga)", "note": "In r²SCAN another route's start, with the reactants placed otherwise, lies 0.44 eV under this one's, so the barrier from there is that much higher. The two paths differ in whether Zn44–O89 changes, so some of the functionals' spread may come from that.", "HSE06": -0.01, "HISS": -0.05, "r²SCAN": 0.0}, {"member": "at a depth of 6.4 Å (O231, which was bonded to one Ga, one In and one Zn)", "note": "In HSE06 and r²SCAN the start lies under 0.03 eV below the top, and so is hardly a minimum.", "HSE06": -0.28, "HISS": -0.35, "r²SCAN": -0.28}]}]}